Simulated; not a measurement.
{"formula": "Mn(VO)2(PO4)2·4H2O", "space_group": "I4/m", "property": "refractive index and optical absorption", "method": {"name": "r²SCAN+U by independent particles, moved to HSE06's gap, without excitons, local fields, phonons or spin–orbit coupling", "program": "dft", "known_error": "We have no test on magnets, and in our tests on 54 other crystals with direct gaps over 1.2 eV, it missed the refractive index measured below the gap by 3% on average."}, "notes": ["In a magnet one shift for all transitions is crude, and those within an ion's own shell, which colour many such crystals, are missing.", "The onsets share the error of HSE06's gap. In our tests on 44 magnetic insulators of 3d metals, HSE06 missed the measured gap, mostly an edge of absorption, by 0.7 eV on average, and was usually too wide.", "The remaining notes are on the crystal's structure and ground state.", "In our tests on oxides, the gap in r²SCAN with a U missed measured ones by 0.5 eV on average, and was about as often too wide as too narrow.", "r²SCAN+U can choose the wrong magnetic order, or give one to a crystal that really has none."], "caution": "Some of these results are doubtful; see the notes after them.", "values": {"refractive_index_at_long_wavelengths": 1.71, "electronic_permittivity": 2.93, "refractive_index_at_589_nm": 1.74, "refractive_index_at_589_nm_by_polarisation": {"across c": 1.66, "along c": 1.88}, "birefringence_at_long_wavelengths": 0.204, "birefringence_at_589_nm": 0.226, "abbe_number": 37, "onset_of_direct_absorption_at_1_per_μm_eV": 4.98, "onset_above_band_gap_eV": 1.2, "onset_of_direct_absorption_at_10_per_μm_eV": 5.27, "direct_absorption_at_589_nm_per_μm": 0, "efficiency_of_an_ideal_solar_cell_0.5_μm_thick_by_direct_absorption_percent": 0.1}, "structure": {"cell": {"a": 6.263, "c": 13.539}, "sites": [["Mn", "2a", 0, 0, 0], ["V", "4e", 0, 0, 0.2765], ["H", "16i", 0.1212, 0.3187, 0.4414], ["P", "4d", 0, 0.5, 0.25], ["O", "4e", 0, 0, 0.158], ["O", "8h", 0.1922, 0.7115, 0], ["O", "16i", 0.0124, 0.3029, 0.3177]], "relaxed_in": "r²SCAN+U (U = 1.7 eV on Mn and 1 eV on V)", "starting_structure": "a calculated one from the Materials Project"}, "ground_state": {"method": "r²SCAN+U", "program": "dft", "energy_above_hull_meV_per_atom": 0, "magnetic_order": "antiferromagnetic", "kind_of_order_is_decided_in_this_method": false}, "notes_on_the_results": {"notes": ["Every transition is moved up by 1.46 eV, which makes the least direct gap 3.78 eV, as in HSE06. That is also its band gap.", "The transition across r²SCAN+U's least direct gap is forbidden or nearly so: its Kane energy 2|p|²/m is under 0.01 eV. The first transition at that point whose mean Kane energy is 1 eV or more lies 1.64 eV higher.", "Direct absorption that is under 1 per μm, but can still matter in a thick piece, begins at the least direct gap of 3.78 eV.", "Some polarisation reaches 1 per μm at 3.87 eV, but from 4.35 to 4.85 eV none does, and only at 5.10 eV do they all. By axis, it is first reached at 3.88 eV across c and 4.98 eV along c. In between, the strongest absorption falls back to 0.00 per μm, at 4.20 eV.", "Up to 11 eV, the mean ε₂, smoothed by 0.1 eV, has peaks of 3.0 at 5.3 eV, 1.9 at 5.8 eV, 2.8 at 8.4 eV and 2.7 at 10.2 eV.", "The order of its spins splits polarisations that the given structure makes alike, so the spread of the onsets is unsure, and the birefringence may owe something to that order.", "A weaker band lies below the main absorption, and the onset at 1 per μm may be either's.", "The remaining notes are on the crystal's structure and ground state.", "The magnetic order is undecided, since the lowest states are too close to rank with confidence.", "The gap depends on the order: in r²SCAN+U and on the same k-points, another state, with a net moment of 7.0 μB per formula unit, has a gap that is 0.24 eV narrower."]}, "run_times": {"this_property": ["HSE06 single point with band energies (54 atoms, 3×3×3 k-mesh, bands at 6 k-points, spin-polarised): 47 s on 32 vCPUs (AMD EPYC).", "r²SCAN+U single point with independent-particle optics (54 atoms, 72 k-points, 36-point k-mesh for the optics, 303 bands, k·p interpolation between the k-points, spin-polarised): 2.6 min on 16 vCPUs (Intel Xeon).", "r²SCAN+U single point with independent-particle optics (54 atoms, 72 k-points, 1 k-point for the optics, 100 empty bands, spin-polarised): 89 s on 16 vCPUs (Intel Xeon).", "Together these used 90 vCPU-minutes."]}}